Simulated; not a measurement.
{"formula": "SbP2O7", "space_group": "P2_1", "property": "band gap and magnetic moments under pressure", "method": {"name": "r²SCAN, from cells of slightly less and more volume with the shape and atoms relaxed, at 0 K", "program": "dft", "known_error": "In our tests of r²SCAN on nine mostly stiff crystals without moments, the gap's dE/d ln V was on average 1.0 eV from the measured one and its dE/dP 7 meV per GPa, though a soft crystal's error per GPa can be many times that, and those tests say nothing of a magnet's slopes."}, "notes": ["The slopes leave out spin–orbit coupling, which can change them.", "The remaining notes are on the crystal's structure and ground state.", "r²SCAN can choose the wrong magnetic order, or give one to a crystal that really has none."], "caution": "Some of these results are doubtful; see the notes after them.", "values": {"gap_slope_with_pressure_meV_per_GPa": 58.9, "gap_slope_with_log_volume_eV": -1.82, "least_direct_gap_slope_with_log_volume_eV": -1.36, "log_moment_slope_with_log_volume": -1.51, "hydrostatic_bulk_modulus_GPa": 30.9}, "structure": {"cell": {"a": 4.97, "b": 8.376, "c": 7.171, "beta": 109.05}, "sites": [["Sb", "2a", 0.2177, 0, 0.2253], ["P", "2a", 0.2052, 0.7302, 0.596], ["P", "2a", 0.3986, 0.3181, 0.02], ["O", "2a", 0.0543, 0.1961, 0.3407], ["O", "2a", 0.1141, 0.8241, 0.4049], ["O", "2a", 0.1848, 0.4542, 0.9779], ["O", "2a", 0.2664, 0.1523, 0.008], ["O", "2a", 0.3719, 0.5791, 0.5881], ["O", "2a", 0.4095, 0.8489, 0.7562], ["O", "2a", 0.4092, 0.82, 0.1078]], "relaxed_in": "r²SCAN", "starting_structure": "a calculated one from the Materials Project"}, "ground_state": {"method": "r²SCAN", "program": "dft", "energy_above_hull_meV_per_atom": 69, "band_gap_eV": 0.37, "band_gap_with_spin_orbit_eV": 0.37, "magnetic_order": "antiferromagnetic"}, "notes_on_the_results": {"notes": ["With 1% less and more volume (steps of 0.01 in ln V), and the shape and atoms relaxed, in the same magnetic order, the pressure changes by +0.31 and −0.31 GPa, which is a bulk modulus of 30.9 GPa. Each 1% of volume changes a by 0.26%, b by 0.28% and c by 0.19%, and the angles too.", "The r²SCAN gap changes by +19 meV when squeezed and by −17 meV when stretched, so dE/d ln V is −1.82 eV and dE/dP is 58.9 meV per GPa.", "The least direct gap changes by +15 meV when squeezed and by −12 meV when stretched, so its dE/d ln V is −1.36 eV and its dE/dP is 44.0 meV per GPa.", "The integral of the spin density's size, which is 0.08 μB per atom, changes by +1.59% when squeezed and by −1.44% when stretched, so d ln m/d ln V is −1.51.", "A small strain leads to a lower energy, so the structure may be unstable, and these results are for it with its symmetry kept.", "The remaining notes are on the crystal's structure and ground state.", "The crystal lies 69 meV per atom above another structure of this formula, one from the Materials Project in space group Pna2_1.", "In r²SCAN, a gap as narrow as this crystal's is often half the real one, or less.", "By the formula's charges, its Sb has a partly filled s shell, so in the real crystal those ions may split into two valences, and have no moments. In our tests the lowest forms of BaBiO₃, SrBiO₃ and BiO₂ had two Bi sites and no moments."]}, "run_times": {"this_property": ["r²SCAN relaxation in a fixed cell, 7 runs (20 atoms, 144 k-points, spin-polarised): from 1.7 min (3 steps) to 4.3 min (6 steps) on 16 vCPUs (Intel Xeon), summing to 22 min.", "r²SCAN single point with band energies, 3 runs (20 atoms, 144 k-points, bands at 93 k-points, spin-polarised): 64 to 91 s each on 16 vCPUs (Intel Xeon), summing to 3.8 min.", "Together these used 6.9 vCPU-hours."]}}